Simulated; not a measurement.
{"formula": "Y5RuSn2", "space_group": "Pnma", "property": "Mössbauer parameters", "of": {"nucleus": "99Ru"}, "method": {"name": "r²SCAN", "program": "dft", "known_error": "In our tests its isomer shifts missed 11 measured ones by 0.06 mm/s on average, of a range of 1.9."}, "notes": ["The parameters are for atoms at rest. Velocities are for the γ ray of 89.4 keV. The coupling is eQVzz, for the excited level's tabulated quadrupole moment Q of +231 mb (Stone, IAEA, INDC(NDS)-0833, 2021).", "The isomer shift is against Ru metal, from the density at the nucleus by a straight line that is fitted to the measured shifts of 11 sites. Four of those are complex ions, which we calculated in salts of our own choice. We haven't compared this nucleus's calculated couplings with measured ones.", "Spin–orbit coupling is left out, which can move the gradients at and beside Sn. In our tests it moved some heavy elements' by next to nothing, and Bi's in Bi₂Se₃ by over half."], "values": {"sites": {"Ru": {"isomer_shift_mm_per_s": 0.33, "quadrupole_coupling_mm_per_s": -0.76, "Vzz_1e21_V_per_m2": -9.8, "asymmetry": 0.71, "Vzz_axis": "at 77° to its shortest bond (to Y)"}}}, "structure": {"cell": {"a": 12.21, "b": 9.061, "c": 7.838}, "sites": [["Y", "4c", 0.0022, 0.25, 0.0363], ["Y", "4c", 0.1972, 0.25, 0.6264], ["Y", "4c", 0.2892, 0.25, 0.1502], ["Y", "8d", 0.0696, 0.529, 0.3199], ["Ru", "4c", 0.008, 0.25, 0.4354], ["Sn", "8d", 0.1691, 0.0043, 0.9244]], "relaxed_in": "r²SCAN", "starting_structure": "a guess, made by putting other elements into another crystal's structure, and relaxing or resizing it with learned potentials"}, "ground_state": {"method": "r²SCAN", "program": "dft", "energy_above_hull_meV_per_atom": 0, "magnetic_order": "none"}, "notes_on_the_results": {"notes": ["By Löwdin's projections, Ru's d orbitals hold 7.62 electrons, and dxy + dx²−y² − (dxz + dyz)/2 − dz² is +0.01, with z along the axis of Vzz. These counts move charge from anions to cations, so they compare only between sites with like neighbours, and to about 0.03 electron. A positive imbalance makes Vzz more positive, but uneven p orbitals, which aren't counted, often outweigh it."]}, "run_times": {"this_property": ["r²SCAN single point with electric field gradients, 2 runs (32 atoms): 46 s (72 k-points) and 61 s (120 k-points) on 16 vCPUs (Intel Xeon).", "r²SCAN single point (32 atoms, 96 k-points): 1.8 min on 16 vCPUs (Intel Xeon).", "Together these used 57 vCPU-minutes."]}}